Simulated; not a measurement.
{"material": "amorphous SiO₂/largely crystalline HfO₂ with an oxide layer of Ra", "family": "dipole layers between amorphous silica and largely crystalline hafnia", "design": {"dopant": "Ra", "codopant": null, "share": 50}, "added_cations_1e14_per_cm2": {"Ra": 7.26}, "method": "Learned potentials made this structure. NEP89 quenched the two films, and PET-MAD relaxed them, and then, with every mass set to 25 u, melted the middle of the stack at 5000 K, held it at 3200 K for 4.5 ps, cooled it to 1400 K in 9 ps and then to 100 K, and relaxed it. r²SCAN at 500 eV (PAW, Γ point, dipole correction) then relaxed it for up to 12 steps, towards 0.12 eV/Å. Atoms tagged 0 stayed where the potentials put them, and those tagged 2 moved as one body. The undoped stacks' and crystalline oxides' values were calculated beforehand in the DFT code, with the same PAW files. A threshold shift is the vacuum step of a blank, which is the same stack with a layer of HfO₂, less this stack's.", "check_against_measurements": "This method missed its check: for six elements, differences between mean shifts were 0.32 V off, where 0.25 was allowed and predicting no change gives 0.44. That supports a large change's direction, and not its size. The other quantities are unchecked. No measured shift was compared for Ra.", "limits": "There is no silicon channel, gate metal or fixed charge, and the layer was put at the interface by hand. The potentials have no explicit long-range electrostatics. PET-MAD's energies favour large dipoles more than r²SCAN's do, so it probably exaggerates differences between layers. The slab's free faces can set its gap. The melt's height is fixed by an assumed volume for each oxide, which the added thickness mostly repeats.", "note": "This is one small glass. Its step scatters from glass to glass by 0.6 to 1.2 V, depending on the layer, so only the mean of many is a prediction. A state's shares are as the DFT code divides it among the atoms, and another division would give other shares.", "zero_of_the_shifts": "The blank only adds HfO₂ to HfO₂, which should shift nothing, yet its vacuum step lies 0.26 ± 0.05 V from that of the stack with no layer, for an unknown cause. So the zero of these shifts is unsure by about that much, and those from the blank were mostly more negative than the measured ones.", "threshold_shift_of_all_cells_V": {"mean": -1.057, "standard_error": 0.083, "cells": 127, "mean_from_the_stack_with_no_layer": -0.793}, "r2SCAN": {"vacuum_step_hafnia_less_silica_eV": -1.213, "slab_gap_eV": 4.167, "highest_filled_state_shares": {"O": 0.94, "Si": 0.0, "Hf": 0.05, "Ra": 0.01}, "lowest_empty_state_shares": {"O": 0.42, "Si": 0.0, "Hf": 0.54, "Ra": 0.03}, "threshold_shift_V": -0.489, "largest_force_left_eV_per_angstrom": 0.103, "dopants": {"Ra": {"effective_coordination_number": 6.28, "oxygen_bond_angstrom": 2.834, "share_of_its_oxygens_on_Si": 0.33, "share_of_its_oxygens_on_Hf": 0.74}}, "Si_O_Si_bridges": 45, "oxygens_on_one_Si": 7, "O_O_bonds": 0}, "structure_from_the_learned_potentials": {"cell_angstrom": [10.5, 10.5, 30.0], "elements": "O O O O O Si Si Si Si O Si Si O O O O O O O O Si Si O O Si Si O O O O Si O O Si Si O O Si O O Si Si Si Si O Si O O O O O O Si Si O O O Si O O O O O Si O O O O O Si O O Hf O Hf Hf Hf Hf O O O O O O O O O O O Hf O O O O O O O O O O O O O O Hf Hf Hf O O O O O Hf Hf Hf O O O O O Hf Hf Hf Hf Hf Hf O Hf O Hf Hf O O O O O Hf Hf O O Hf O O O Ra O O Ra Ra O O Ra O O O Ra Ra Ra Ra O", "tags": "0110100111100100111001010110001111000011111110111000011100000000001110012211112111212112212221211212122112122121212112121221222211221111212221121111111111111111", "positions_angstrom": [[1.5, 6.109, 8.588], [1.654, 2.084, 12.421], [5.857, 7.754, 11.368], [9.453, 1.032, 5.261], [10.002, 6.339, 12.536], [4.208, 8.184, 6.266], [9.647, 2.476, 6.056], [10.106, 7.637, 11.627], [2.472, 8.636, 11.886], [7.044, 6.353, 12.942], [8.227, 4.677, 9.403], [3.072, 6.487, 8.455], [7.533, 4.379, 7.958], [0.895, 4.073, 14.078], [8.498, 3.562, 5.643], [2.8, 2.696, 7.58], [2.525, 10.334, 11.932], [2.163, 4.402, 11.605], [6.536, 1.868, 10.09], [9.347, 2.106, 7.619], [7.524, 4.675, 6.371], [1.934, 3.575, 13.0], [7.769, 8.031, 7.7], [3.483, 8.622, 10.503], [6.704, 9.218, 7.73], [0.014, 6.546, 8.826], [8.49, 8.166, 11.578], [3.265, 4.152, 5.496], [8.193, 6.123, 5.987], [9.105, 8.671, 5.46], [4.759, 4.411, 13.67], [8.207, 1.511, 12.27], [8.97, 0.797, 9.794], [8.067, 1.828, 10.72], [9.963, 10.041, 5.773], [0.976, 9.902, 5.253], [5.645, 8.907, 6.545], [2.952, 1.328, 8.445], [5.403, 10.291, 11.131], [6.046, 3.556, 13.845], [7.362, 6.971, 11.489], [3.136, 5.665, 11.334], [2.497, 1.29, 11.288], [5.143, 1.13, 10.224], [10.44, 7.564, 10.053], [2.338, 2.895, 6.024], [3.38, 3.512, 13.839], [3.709, 6.104, 9.917], [7.511, 5.88, 10.3], [3.351, 7.867, 7.62], [0.69, 3.065, 5.892], [9.98, 10.101, 7.395], [4.397, 5.188, 6.134], [5.067, 8.867, 10.436], [5.828, 8.876, 9.053], [4.03, 1.913, 11.144], [5.934, 4.643, 5.931], [2.359, 10.478, 5.868], [3.961, 5.355, 7.703], [3.424, 9.337, 5.446], [2.252, 0.192, 7.501], [2.692, 1.472, 5.274], [4.458, 0.77, 8.709], [8.807, 7.499, 6.593], [10.143, 7.243, 7.456], [4.354, 6.725, 5.52], [0.74, 8.7, 12.218], [9.707, 5.195, 9.094], [8.438, 3.416, 10.408], [9.003, 0.622, 8.177], [7.481, 0.161, 7.747], [3.489, 8.448, 13.23], [4.028, 5.147, 24.318], [5.178, 3.396, 24.743], [0.021, 8.582, 20.678], [2.407, 1.346, 20.336], [0.775, 10.109, 17.334], [4.859, 0.087, 17.806], [10.428, 3.406, 24.747], [3.768, 7.676, 19.783], [9.01, 9.485, 19.742], [9.418, 0.275, 17.221], [2.736, 3.404, 24.693], [1.414, 3.354, 20.925], [5.498, 5.148, 22.929], [3.96, 2.602, 19.96], [0.724, 7.943, 16.886], [5.497, 8.649, 22.926], [10.424, 10.405, 24.742], [2.53, 7.568, 18.176], [7.982, 10.404, 24.692], [8.024, 8.653, 22.735], [5.499, 1.651, 22.924], [1.066, 10.461, 21.149], [2.733, 10.401, 24.689], [1.426, 0.114, 15.628], [6.315, 6.883, 21.029], [2.777, 1.656, 22.734], [1.166, 8.824, 19.12], [2.775, 8.655, 22.73], [7.87, 5.765, 18.478], [5.175, 10.4, 24.739], [5.172, 6.898, 24.741], [0.705, 5.665, 18.597], [7.852, 9.79, 18.051], [1.363, 10.406, 23.216], [5.663, 1.687, 20.491], [8.026, 5.152, 22.737], [10.424, 6.902, 24.743], [9.387, 6.756, 20.567], [7.981, 6.906, 24.692], [6.118, 8.874, 18.856], [6.616, 3.4, 23.217], [5.185, 7.284, 13.403], [1.366, 3.406, 23.218], [6.421, 10.256, 16.595], [3.546, 9.036, 17.272], [8.028, 1.655, 22.736], [1.331, 6.889, 21.132], [7.985, 3.403, 24.694], [7.816, 5.504, 20.427], [4.026, 8.649, 24.315], [9.276, 8.653, 24.32], [0.42, 5.178, 20.495], [6.612, 6.9, 23.218], [9.279, 5.152, 24.321], [2.732, 6.905, 24.685], [4.031, 1.65, 24.318], [4.641, 5.755, 14.654], [9.606, 6.583, 17.504], [6.614, 10.401, 23.217], [0.247, 8.655, 22.93], [6.539, 3.498, 20.986], [1.45, 1.196, 18.624], [6.369, 10.397, 21.19], [9.613, 5.635, 15.891], [9.28, 1.655, 24.321], [5.255, 8.708, 20.6], [0.249, 1.658, 22.93], [2.777, 5.15, 22.732], [1.361, 6.904, 23.214], [4.479, 5.326, 12.25], [4.083, 0.077, 19.946], [0.247, 5.154, 22.928], [5.932, 6.844, 16.863], [9.259, 4.132, 20.361], [3.347, 5.873, 17.581], [1.203, 6.808, 14.529], [2.205, 3.485, 16.889], [1.993, 1.389, 9.765], [8.373, 8.149, 17.088], [3.72, 0.369, 14.491], [2.283, 6.914, 11.862], [3.985, 1.511, 16.884], [6.56, 1.13, 18.85], [4.072, 5.142, 20.487], [8.142, 10.079, 14.265], [9.296, 1.603, 20.371], [8.663, 4.15, 13.51], [6.024, 8.484, 14.567]]}, "structure_after_r2SCAN": {"cell_angstrom": [10.5, 10.5, 30.0], "elements": "O O O O O Si Si Si Si O Si Si O O O O O O O O Si Si O O Si Si O O O O Si O O Si Si O O Si O O Si Si Si Si O Si O O O O O O Si Si O O O Si O O O O O Si O O O O O Si O O Hf O Hf Hf Hf Hf O O O O O O O O O O O Hf O O O O O O O O O O O O O O Hf Hf Hf O O O O O Hf Hf Hf O O O O O Hf Hf Hf Hf Hf Hf O Hf O Hf Hf O O O O O Hf Hf O O Hf O O O Ra O O Ra Ra O O Ra O O O Ra Ra Ra Ra O", "tags": "0110100111100100111001010110001111000011111110111000011100000000001110012211112111212112212221211212122112122121212112121221222211221111212221121111111111111111", "positions_angstrom": [[1.5, 6.109, 8.588], [1.699, 2.212, 12.415], [5.862, 7.842, 11.358], [9.453, 1.032, 5.261], [10.036, 6.437, 12.511], [4.208, 8.184, 6.266], [9.647, 2.476, 6.056], [10.125, 7.733, 11.61], [2.496, 8.745, 11.923], [7.06, 6.466, 12.93], [8.211, 4.739, 9.413], [3.072, 6.487, 8.455], [7.533, 4.379, 7.958], [0.917, 4.218, 14.052], [8.498, 3.562, 5.643], [2.8, 2.696, 7.58], [2.547, 10.444, 11.987], [2.211, 4.513, 11.59], [6.545, 1.932, 10.03], [9.347, 2.106, 7.619], [7.524, 4.675, 6.371], [1.971, 3.704, 12.995], [7.769, 8.031, 7.7], [3.477, 8.738, 10.511], [6.704, 9.218, 7.73], [0.025, 6.581, 8.843], [8.51, 8.244, 11.522], [3.265, 4.152, 5.496], [8.193, 6.123, 5.987], [9.105, 8.671, 5.46], [4.79, 4.568, 13.698], [8.188, 1.604, 12.251], [8.958, 0.84, 9.786], [8.062, 1.897, 10.704], [9.963, 10.041, 5.773], [0.976, 9.902, 5.253], [5.645, 8.907, 6.545], [2.952, 1.328, 8.445], [5.444, 10.363, 11.094], [6.052, 3.671, 13.838], [7.37, 7.062, 11.474], [3.179, 5.78, 11.355], [2.517, 1.377, 11.298], [5.157, 1.196, 10.204], [10.479, 7.634, 10.033], [2.338, 2.895, 6.024], [3.402, 3.672, 13.846], [3.726, 6.193, 9.914], [7.494, 5.959, 10.278], [3.351, 7.867, 7.62], [0.69, 3.065, 5.892], [9.98, 10.101, 7.395], [4.397, 5.188, 6.134], [5.066, 8.939, 10.427], [5.82, 8.887, 9.038], [4.051, 1.99, 11.113], [5.934, 4.643, 5.931], [2.359, 10.478, 5.868], [3.961, 5.355, 7.703], [3.424, 9.337, 5.446], [2.252, 0.192, 7.501], [2.692, 1.472, 5.274], [4.458, 0.77, 8.709], [8.807, 7.499, 6.593], [10.143, 7.243, 7.456], [4.354, 6.725, 5.52], [0.76, 8.799, 12.191], [9.692, 5.249, 9.098], [8.429, 3.484, 10.406], [9.003, 0.622, 8.177], [7.481, 0.161, 7.747], [3.507, 8.578, 13.269], [3.954, 5.807, 24.322], [5.104, 4.056, 24.747], [0.03, 9.252, 20.645], [2.337, 2.018, 20.322], [0.688, 10.744, 17.33], [4.832, 0.623, 17.806], [10.354, 4.066, 24.751], [3.746, 8.279, 19.723], [9.037, 10.135, 19.66], [9.33, 0.866, 17.078], [2.662, 4.064, 24.698], [1.362, 4.009, 20.945], [5.424, 5.807, 22.933], [3.897, 3.224, 19.872], [0.702, 8.584, 16.797], [5.423, 9.309, 22.93], [10.35, 11.065, 24.746], [2.466, 8.152, 18.106], [7.908, 11.063, 24.696], [7.95, 9.313, 22.739], [5.425, 2.31, 22.928], [1.009, 11.104, 21.158], [2.659, 11.061, 24.693], [1.494, 0.984, 15.808], [6.252, 7.534, 21.056], [2.703, 2.316, 22.738], [1.16, 9.472, 19.087], [2.701, 9.314, 22.734], [7.856, 6.428, 18.494], [5.101, 11.06, 24.743], [5.099, 7.558, 24.746], [0.64, 6.397, 18.64], [7.819, 10.371, 17.994], [1.289, 11.066, 23.22], [5.6, 2.314, 20.443], [7.952, 5.812, 22.741], [10.35, 7.562, 24.747], [9.337, 7.426, 20.652], [7.907, 7.566, 24.696], [6.114, 9.485, 18.895], [6.542, 4.06, 23.221], [5.237, 7.444, 13.429], [1.292, 4.066, 23.222], [6.353, 10.745, 16.56], [3.584, 9.561, 17.198], [7.954, 2.315, 22.74], [1.288, 7.561, 21.146], [7.911, 4.063, 24.698], [7.794, 6.19, 20.43], [3.952, 9.309, 24.319], [9.202, 9.312, 24.324], [0.368, 5.845, 20.507], [6.538, 7.559, 23.222], [9.205, 5.812, 24.325], [2.658, 7.564, 24.689], [3.957, 2.309, 24.322], [4.722, 5.919, 14.68], [9.575, 7.199, 17.458], [6.54, 11.061, 23.221], [0.173, 9.314, 22.934], [6.467, 4.108, 20.991], [1.323, 1.837, 18.656], [6.287, 11.043, 21.2], [9.616, 6.143, 15.928], [9.206, 2.315, 24.325], [5.185, 9.326, 20.59], [0.175, 2.318, 22.935], [2.703, 5.809, 22.736], [1.287, 7.563, 23.218], [4.513, 5.456, 12.268], [4.016, 0.705, 19.951], [0.173, 5.814, 22.932], [5.8, 7.442, 16.956], [9.213, 4.804, 20.361], [3.23, 6.472, 17.499], [1.26, 6.93, 14.541], [2.166, 3.731, 16.724], [2.005, 1.407, 9.768], [8.322, 8.743, 17.005], [3.805, 0.626, 14.515], [2.326, 7.02, 11.89], [4.049, 2.034, 16.838], [6.524, 1.736, 18.828], [4.017, 5.753, 20.444], [8.124, 10.355, 14.338], [9.226, 2.274, 20.349], [8.652, 4.316, 13.532], [6.051, 8.715, 14.529]]}, "run_times": ["melt and quench of 2 cells with the learned potential PET-MAD, 64 runs (160 atoms): 1,939 to 7,159 s each on 4 vCPUs (AMD EPYC, Intel Xeon).", "r²SCAN relaxation, 127 runs (160 atoms): 325 to 2,593 s each on 16 vCPUs (AMD EPYC, Intel Xeon).", "HSE06 single point, 4 runs (160 atoms): 514 to 801 s each on 16 vCPUs (AMD EPYC, Intel Xeon)."]}